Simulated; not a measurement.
{"step": "Al–O + HCl → Al–Cl + H–O", "site": "one of the stack's own Al–O bonds", "place": "1.0 Å into the amorphous Al₂O₃ from interface 1, the upper As-terminated (001) face of In₀.₅Ga₀.₅As under Al₂O₃", "stack": "Al₂O₃ on As-terminated In₀.₅Ga₀.₅As(001)", "series": ["the reactions of one bond (at Al171–O246, one of the stack's own Al–O bonds) in a stack of Al₂O₃ on As-terminated In₀.₅Ga₀.₅As(001), by the reagent"], "model": "The clean cell has 247 atoms and is 11.8 × 11.7 Å in the plane. It repeats 20 Å of In₀.₅Ga₀.₅As and 12 Å of amorphous Al₂O₃, with no vacuum. The cell is a periodic stack of 20 Å of In₀.₅Ga₀.₅As(001), at its own r²SCAN lattice in the plane, and 12 Å of amorphous Al₂O₃, of about 3.2 g/cm³. The alloy is ordered, with In and Ga in alternate planes that are normal to the interface. The channel's two faces have 13 As–Al and 4 As–H bonds, and 4 As–As between their own atoms. The film has just enough oxygen to close every shell. The learned potentials NEP89 and PET-MAD melted the film and cooled it over about 110 ps, with restraints that kept the faces' chosen bonds, the layers and a small dipole, and kept it from crystallising. It was chosen from several such quenches for a clean gap and a weak field in the channel, in r²SCAN. r²SCAN made and undid 12 defects in it, to let it settle, and relaxed its atoms and its period. A real interface has many local structures, and this is only one model. Its faces' As was allowed to bond to the film's metal but not to O, which sets a large dipole. Seven As atoms there are threefold. In HSE06 the film's bands, and probably its defects' levels with them, lie 1.7 eV lower against the channel than on a cation-terminated (001) face, and the barrier for electrons is 1.1 eV in place of 2.8. Measured barriers are nearer the latter.", "method": "Plane-wave PAW DFT in our DFT code, with waves that fade out about a cutoff of 510 eV and end at 561, the one k-point (¼, ¼, ¼) and 0.01 eV of Gaussian smearing. A model of springs sketched routes for this step, with its possible partners and the sides from which they meet. PET-MAD and another learned potential followed those, and proposed 2 routes. The meta-GGA r²SCAN took a single point at each one's top, and relaxed the ends of each, with all atoms free in a fixed lattice. It ran a climbing-image nudged elastic band of five inner images on 2 of them, and the one with about the lowest top is given, with a preference for the named bonds and for low ends. The screened hybrid HSE06 then relaxed that route's ends and band again. The values in the double range-separated hybrid HISS are single points on HSE06's structures. The values in r²SCAN+rVV10 and the GGA RPBE are single points on r²SCAN's structures. The periodic images of each stage's fitted dipole are removed by this study's own model of layered dielectrics. Every functional's start, top and end were solved with a search for lower electronic states. This is one step at one site of one model, and another mechanism can be lower. The energies have no vibrations, tunnelling or temperature.", "known_errors": "Against 10 measured activation energies of H₂'s reaction with dangling bonds and of the H's loss, with zero-point terms, HSE06 was 0.35 eV off on average (16% of their size). That missed our marks, but beat predicting no change between like cases. The others' mean misses were: HISS 0.36 eV (17%), r²SCAN 0.39 eV (18%). At the Si and Ge of a channel, its barriers counted from H₂ in the gas were on average 0.33 eV too low (21%), and its energies to free an H atom 0.48 eV too high (18%). Some of the measured barriers count from H₂ dissolved in the oxide, which could move that first error by 0.1 eV (6%) either way. Those are all in Si, SiGe, SiC or SiO₂, and no other material's, passivant's or step's energy was checked. In 162 cases drawn at random, a wider search from another seed found a top over 0.1 eV lower in r²SCAN for 11, by up to 1.05 eV (65% of its barrier). In 124 cases, VASP's r²SCAN barrier on the same structures differed by 0.01 eV on average (0.9%).", "notes": ["In HSE06 and r²SCAN no part of the molecule ends on the bond's own Al171.", "In HSE06 and r²SCAN the program warned that an end may lie above its minimum, which would make the barrier from it too low.", "In HSE06 the path passes a well of at least 0.85 eV, so it is more than one step, and only one of its tops was climbed.", "In HSE06 the path dips at least 0.74 eV under its start on that side of the top, so the barrier from that dip is higher.", "In r²SCAN the path passes a well of at least 0.99 eV, so it is more than one step, and only one of its tops was climbed.", "In r²SCAN the path dips at least 0.99 eV under its start on that side of the top, so the barrier from that dip is higher."], "conventions": "The reaction energy is the end's less the start's. Each is this route's own local minimum, with the reactants or the products side by side, and their lowest form can lie well under it. Atoms keep their numbers in the clean stack, but for added ones and the site's own H, which follow those, and z runs across the layers. Each near atom is given in one periodic image, so a bond may cross the cell's edge. An IAO charge is an atom's charge in our DFT code's intrinsic atomic orbitals.", "bonds_in_HSE06": {"broken": ["Al135–O214", "Al171–O246", "Cl248–H249"], "formed": ["Al135–Cl248", "O246–H249"]}, "barrier_eV": {"HSE06": 1.48, "HISS": 1.63, "r²SCAN": 1.24, "r²SCAN+rVV10": 1.21, "RPBE": 1.11}, "reverse_barrier_eV": {"HSE06": 2.0, "HISS": 2.17, "r²SCAN": 1.93, "r²SCAN+rVV10": 1.92, "RPBE": 1.8}, "reaction_energy_eV": {"HSE06": -0.52, "HISS": -0.54, "r²SCAN": -0.7, "r²SCAN+rVV10": -0.71, "RPBE": -0.69}, "eV over the neutral site alone and HCl in the gas": {"start": {"HSE06": 0.77, "HISS": 0.69, "r²SCAN": 0.76, "r²SCAN+rVV10": 0.44, "RPBE": 1.57}, "top": {"HSE06": 2.25, "HISS": 2.32, "r²SCAN": 1.99, "r²SCAN+rVV10": 1.65, "RPBE": 2.69}, "end": {"HSE06": 0.25, "HISS": 0.15, "r²SCAN": 0.06, "r²SCAN+rVV10": -0.27, "RPBE": 0.88}}, "agreement_of_the_functionals": {"spread_of_the_barrier": "0.52 eV, or 35% of HSE06's barrier", "all_give_the_reaction_energy_one_sign": true}, "paths": {"HSE06": {"distance_along_it_angstrom": [0.0, 1.71, 3.34, 4.59, 5.91, 8.11, 10.27], "uncorrected_energy_eV": [0.0, 0.1, -0.74, -0.42, 0.2, 1.48, -0.51], "lengths_angstrom": {"Al135–O214": [1.9, 1.96, 3.11, 2.47, 1.92, 2.79, 3.1], "Al135–Cl248": [3.06, 2.86, 2.17, 2.31, 2.99, 2.44, 2.17], "Al171–O246": [1.94, 1.94, 1.94, 1.93, 1.94, 2.08, 2.52], "Al171–Cl248": [4.07, 4.15, 4.35, 4.44, 4.22, 3.37, 4.25], "O246–H249": [4.13, 2.9, 2.57, 2.59, 3.13, 1.44, 0.97], "Cl248–H249": [1.38, 1.83, 2.73, 2.35, 1.32, 1.55, 3.75]}}, "r²SCAN": {"distance_along_it_angstrom": [0.0, 1.28, 2.66, 3.98, 5.38, 6.97, 7.8], "uncorrected_energy_eV": [0.0, -0.64, -0.99, -0.01, 1.24, -0.62, -0.69], "lengths_angstrom": {"Al135–O214": [1.92, 2.45, 3.1, 2.85, 2.82, 3.08, 3.09], "Al135–Cl248": [2.99, 2.32, 2.17, 2.34, 2.42, 2.18, 2.17], "Al171–O246": [1.95, 1.94, 1.95, 1.95, 2.09, 2.43, 2.54], "Al171–Cl248": [4.26, 4.42, 4.26, 3.94, 3.4, 4.04, 4.22], "O246–H249": [3.18, 2.6, 2.58, 2.68, 1.46, 0.98, 0.98], "Cl248–H249": [1.33, 2.32, 2.72, 1.66, 1.56, 3.36, 3.73]}}}, "hydrogen's_vibrations_in_r²SCAN": {"moving_atoms_with_all_others_held": ["H249"], "harmonic_modes_per_cm": {"start": [308, 497, 2173], "top": ["1058i", 942, 1094], "end": [380, 995, 3351]}, "zero_point_energy_to_add_eV": {"barrier": {"H": -0.058, "D": -0.041}, "reverse_barrier": {"H": -0.167, "D": -0.118}, "reaction_energy": {"H": 0.108, "D": 0.077}}}, "rates": {"about": "Estimates as (kT/h) exp(−barrier/kT), with any zero-point term above, and with no entropy or tunnelling. They are for atoms that already lie as at that end, so the supply of a reactant isn't in them. A barrier under 0.15 eV has none, nor has a path with no top between its ends, or an end that is held or that lies over a dip. The isotope ratio is from the harmonic partition functions of the modes above. An error of 0.1 eV is a factor of 18 at 125 °C, and of 6 at 400 °C.", "reverse at 125 °C": {"log10_per_second": {"HSE06": -10.3, "HISS": -12.4, "r²SCAN": -9.4, "r²SCAN+rVV10": -9.3, "RPBE": -7.8}, "spread_in_decades": 4.6, "rate_over_that_with_D_for_every_moving_H": 4.7}, "reverse at 400 °C": {"log10_per_second": {"HSE06": -0.6, "HISS": -1.8, "r²SCAN": -0.1, "r²SCAN+rVV10": 0.0, "RPBE": 0.9}, "spread_in_decades": 2.7, "rate_over_that_with_D_for_every_moving_H": 2.6}}, "electrons_in_HSE06": {"gap of In₀.₅Ga₀.₅As, eV": 0.52, "start": {"iao_charges": {"Cl248": -0.12, "H249": 0.18, "Al171": 1.11, "O246": -0.92}}, "top": {"iao_charges": {"Cl248": -0.1, "H249": 0.28, "Al171": 1.08, "O246": -0.85}}, "end": {"iao_charges": {"Cl248": -0.3, "H249": 0.4, "Al171": 1.07, "O246": -0.77}}}, "ends_in_HSE06": {"start": [{"atom": "Cl248", "bonds_angstrom": {"H249": 1.38}}, {"atom": "H249", "bonds_angstrom": {"Cl248": 1.38}}, {"atom": "Al171", "bonds_angstrom": {"O145": 1.8, "O151": 1.917, "O246": 1.937, "O191": 1.965, "As103": 2.45}}, {"atom": "O246", "bonds_angstrom": {"Al180": 1.766, "Al114": 1.775, "Al171": 1.937}, "bond_angles_degrees": [95.1, 95.2, 135.8]}], "end": [{"atom": "Cl248", "bonds_angstrom": {"Al135": 2.171}}, {"atom": "H249", "bonds_angstrom": {"O246": 0.975}}, {"atom": "Al171", "bonds_angstrom": {"O145": 1.741, "O151": 1.868, "O191": 1.893, "As103": 2.416}, "bond_angles_degrees": [101.5, 101.5, 104.1, 111.9, 114.9, 119.8]}, {"atom": "O246", "bonds_angstrom": {"H249": 0.975, "Al180": 1.84, "Al114": 1.878}, "bond_angles_degrees": [113.1, 116.7, 130.0]}]}, "near_atoms_in_HSE06_angstrom": {"start": {"H249": [-1.78, 1.89, -0.36], "O246": [1.47, -0.34, 0.88], "Cl248": [-2.2, 0.57, -0.4], "Al180": [0.08, -0.51, 1.95], "Al171": [1.5, 1.6, 0.94], "O151": [0.05, 1.26, 2.15], "As103": [1.13, 1.75, -1.47], "In95": [0.06, -0.51, -2.41], "O128": [-1.54, -1.22, 1.76], "Al135": [-2.37, -2.34, 0.54], "As98": [-0.84, -2.75, -1.21], "Al114": [3.23, -0.53, 1.03], "As100": [-0.76, 3.42, -1.21], "O191": [3.36, 1.25, 1.45], "O154": [0.86, -1.13, 3.47], "O148": [0.68, -3.48, 1.78], "O145": [1.52, 3.37, 1.24], "O170": [-2.74, 1.25, 2.54], "Al200": [-3.24, -0.42, 2.1], "O153": [-3.97, -1.63, 0.84], "O132": [3.34, -1.28, 2.66], "Ga92": [-2.65, 2.72, -2.81], "H105": [-4.6, 1.7, -0.06], "As99": [-4.83, 1.91, -1.53], "O214": [-2.65, -3.81, 1.71], "Al225": [2.93, 4.42, 1.56]}, "top, those over 0.1 Å from the start": {"H249": [0.0, 0.0, 0.0], "O246": [1.16, -0.33, 0.79], "Cl248": [-1.44, 0.47, -0.3], "Al180": [-0.03, -0.44, 2.14], "Al171": [1.41, 1.72, 0.98], "O151": [0.04, 1.34, 2.27], "As103": [1.27, 1.77, -1.49], "In95": [0.26, -0.56, -2.61], "O128": [-1.59, -1.2, 1.87], "Al135": [-2.24, -1.78, 0.24], "As98": [-0.75, -2.79, -1.24], "Al114": [3.03, -0.53, 0.96], "As100": [-0.67, 3.45, -1.18], "O191": [3.17, 1.22, 1.49], "O148": [0.63, -3.4, 1.77], "O145": [1.46, 3.47, 1.24], "Al200": [-3.3, -0.47, 2.24], "O153": [-3.93, -1.53, 0.79], "O132": [3.19, -1.27, 2.59], "Ga92": [-2.49, 2.67, -2.72], "H105": [-4.31, 1.47, -0.04], "As99": [-4.62, 1.77, -1.49], "O214": [-2.8, -3.9, 1.95]}, "end, those over 0.1 Å from the start": {"H249": [1.14, -1.02, -0.08], "O246": [1.44, -0.71, 0.79], "Cl248": [-2.26, 0.48, -0.55], "Al171": [1.5, 1.8, 0.93], "O151": [0.16, 1.26, 2.1], "In95": [0.04, -0.56, -2.54], "Al135": [-2.27, -1.6, 0.06], "As98": [-0.75, -2.83, -1.21], "As100": [-0.77, 3.4, -1.11], "O191": [3.21, 1.22, 1.49], "O148": [0.65, -3.38, 1.76], "O145": [1.52, 3.52, 1.2], "Ga92": [-2.63, 2.71, -2.68], "O214": [-2.78, -3.97, 2.0], "Al225": [2.94, 4.53, 1.58]}}, "other_routes_in_r²SCAN": ["Its top lies 0.00 eV over the given one's, and in it As100–H249 also breaks and Cl248–H249 doesn't change as named."], "run_times": ["r²SCAN relaxation in our DFT code (247 atoms): 162 s on 16 vCPUs (AMD EPYC).", "r²SCAN single point with a search for lower states in our DFT code, 4 runs (247 to 249 atoms): 108 to 263 s each on 32 vCPUs (AMD EPYC, Intel Xeon).", "sketches of the reaction's routes from a model of springs: 5 s on 2 vCPUs (AMD EPYC).", "searches for saddles and their ends with a learned potential, and not DFT (249 atoms): 16 s on one shared H100.", "r²SCAN single point in our DFT code, 2 runs (249 atoms): 108 to 265 s each on 16 vCPUs (Intel Xeon).", "r²SCAN relaxation of a reaction's end in our DFT code, 6 runs (249 atoms): 241 to 473 s each on 16 vCPUs (AMD EPYC 9755, Intel Xeon, Intel Xeon 6975P-C).", "search of the reaction's routes with the learned potential PET-MAD (249 atoms): 474 s on 16 vCPUs (AMD EPYC).", "r²SCAN elastic band in our DFT code, 2 runs (249 atoms): 1,092 to 1,106 s each on 32 vCPUs (AMD EPYC, Intel Xeon).", "HSE06 relaxation in our DFT code (247 atoms): 280 s on 32 vCPUs (AMD EPYC).", "HSE06 single point with a search for lower states in our DFT code (247 atoms): 54 s on one H200.", "HSE06 relaxation of a reaction's end in our DFT code, 2 runs (249 atoms): 318 to 933 s each on 32 vCPUs (Intel Xeon).", "HSE06 elastic band in our DFT code (249 atoms): 193 s on one H100.", "HSE06 single point with a search for lower states in our DFT code, 3 runs (249 atoms): 57 to 68 s each on one H100.", "HISS single point with a search for lower states in our DFT code, 3 runs (249 atoms): 76 to 87 s each on one H100.", "HISS single point with a search for lower states in our DFT code (247 atoms): 81 s on one H200.", "RPBE single point with a search for lower states in our DFT code, 4 runs (247 to 249 atoms): 78 to 282 s each on 32 vCPUs (AMD EPYC, Intel Xeon).", "r²SCAN+rVV10 single point with a search for lower states in our DFT code, 4 runs (247 to 249 atoms): 88 to 196 s each on 32 vCPUs (AMD EPYC, AMD EPYC 9755).", "r²SCAN displacements of hydrogen in our DFT code, 3 runs (249 atoms): 314 to 761 s each on 16 vCPUs (AMD EPYC, Intel Xeon)."]}